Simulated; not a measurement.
{"formula": "BaZr4(PO4)6", "space_group": "R-3", "property": "core-level binding energy in X-ray photoemission", "of": {"line": "Ba 3d5/2"}, "method": {"name": "HSE06 without the valence electrons' spin–orbit coupling, with a core electron taken out of one atom in a supercell of 35 atoms, and the valence electrons relaxed (ΔSCF)", "program": "dft", "known_error": "In our tests without moments, this calculation in HSE06 put 15 measured lines of elements past Ti too low by 0.4 to 2.8 eV, and in our runs it put the 3d lines of Ba and Cs about 5 eV below estimates that add r²SCAN's shift to the metal's measured line, so only differences between one element's crystals should be set against measurements."}, "notes": ["The hole leaves the supercell charged. The DFT code adds 0.89 eV for its periodic images, with the electrons' permittivity of 2.9 to 3.0 that it gives in r²SCAN.", "Counted from the valence band's top, an energy tells as much of that top as of the atom's charge, and a spectrum that is counted from the Fermi level would lie higher.", "The energies are the calculation's own, with no measured line to set their scale. In the supercell, the DFT code's search for a lower state of the electrons was off. Satellites, vibrations and surfaces are left out.", "The remaining notes are on the crystal's structure and ground state.", "The gap in r²SCAN is typically 20 to 30% too narrow, by our tests."], "structure": {"cell": {"a": 8.673, "c": 24.121}, "sites": [["Ba", "3a", 0, 0, 0], ["Zr", "6c", 0, 0, 0.1509], ["Zr", "6c", 0, 0, 0.3522], ["P", "18f", 0.0049, 0.2885, 0.7483], ["O", "18f", -0.0201, 0.1818, 0.8013], ["O", "18f", -0.0047, 0.8129, 0.9073], ["O", "18f", 0.0733, 0.223, 0.7002], ["O", "18f", 0.0573, 0.2194, 0.3989]], "relaxed_in": "r²SCAN", "starting_structure": "a measured one from the Crystallography Open Database"}, "values": {"binding_energy_from_the_valence_band_top_eV": 773.59, "counted_from": "the valence band's top"}, "ground_state": {"method": "r²SCAN", "program": "dft", "energy_above_hull_meV_per_atom": 0, "magnetic_order": "none"}, "notes_on_the_results": {"notes": ["The same calculation in plain r²SCAN gives 777.28 eV. Part of that difference is the core's own, and alike in all of the element's crystals."]}, "run_times": {"this_property": ["HSE06 single point (35 atoms, 2×2×2 k-mesh): 16 s on 16 vCPUs (AMD EPYC).", "r²SCAN DFPT permittivity and Born charges with their ground state (35 atoms, 25 k-points, further k-points of its own for the field's response): 24 s on 16 vCPUs (AMD EPYC).", "pydefect, image-charge correction: 3 s on 4 vCPUs (AMD EPYC).", "HSE06 ΔSCF core-level binding energy from a ground state and a spin-polarised core-hole run (35 atoms, 2×2×2 k-mesh): 3.0 min on 16 vCPUs (AMD EPYC).", "r²SCAN single point (35 atoms, 2×2×2 k-mesh): 11 s on 4 vCPUs (AMD EPYC).", "r²SCAN ΔSCF core-level binding energy from a ground state and a spin-polarised core-hole run (35 atoms, 2×2×2 k-mesh): 29 s on 16 vCPUs (AMD EPYC).", "Together these used 68 vCPU-minutes."]}}